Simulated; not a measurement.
{"formula": "Sr2Ag2F7", "space_group": "C2/m", "property": "altermagnetism and spin splitting", "method": {"name": "r²SCAN", "program": "dft", "known_error": "Its classing of a given order agreed with a second analysis for all 137 antiferromagnets in our tests, so it is as sure as the calculated order and structure."}, "notes": ["In the calculated order, spins are opposed in all of the Ag–Ag pairs at 3.57 Å and in none at 4.18 Å. The real crystal's pattern can be another.", "The remaining notes are on the crystal's structure and ground state.", "r²SCAN can choose the wrong magnetic order, or give one to a crystal that really has none."], "caution": "The crystal's structure or ground state is in some doubt; see the notes after the results.", "values": {"is_altermagnet": false, "largest_spin_moment_within_a_sphere_μB": 0.29}, "structure": {"cell": {"a": 7.189, "b": 11.133, "c": 5.803, "beta": 101.85}, "sites": [["Ag", "4i", 0.2517, 0, 0.372], ["Sr", "4g", 0, 0.3177, 0], ["F", "2c", 0, 0, 0.5], ["F", "4i", 0.4647, 0, 0.7518], ["F", "8j", 0.2343, 0.1836, 0.2026]], "relaxed_in": "r²SCAN", "starting_structure": "a calculated one from the Alexandria database"}, "ground_state": {"method": "r²SCAN", "program": "dft", "energy_above_hull_meV_per_atom": 161, "magnetic_order": "antiferromagnetic"}, "notes_on_the_results": {"notes": ["It isn't an altermagnet, since a translation takes one spin's atoms to the other's, which makes the two spins' bands the same at every k-point. None of the orders that were searched is one.", "The remaining notes are on the crystal's structure and ground state.", "Where a spin is spread over several atoms, as here, the gap in r²SCAN was typically about half of HSE06's in our tests."]}}